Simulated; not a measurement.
{"formula": "HoH2", "space_group": "Fm-3m", "property": "pair of antisites", "of": {"defect": "H and Ho on each other's sites", "charge": 0}, "method": {"name": "r²SCAN supercell, relaxed in a fixed cell", "program": "our DFT code", "known_error": "It wasn't checked against measurement; in our tests larger cells changed it by up to 0.52 eV, and may change it by more where the two atoms aren't neighbours or leave their sites."}, "notes": ["DFT relaxed at least one pair, and any others may have been relaxed only by a learned potential (PET-OMat).", "The remaining notes are on the crystal's structure and ground state.", "Ho is calculated as trivalent, with its 4f electrons held in the core, so their moment and levels are left out. Its PAW file is pslibrary's, regenerated with an added f projector that was set by agreement with VASP."], "structure": {"cell": {"a": 5.139}, "sites": [["Ho", "4a", 0, 0, 0], ["H", "8c", 0.25, 0.25, 0.25]], "relaxed_in": "r²SCAN", "starting_structure": "a measured one from the Crystallography Open Database"}, "values": {"energy_to_exchange_two_nearby_atoms_eV": null}, "ground_state": {"method": "r²SCAN", "program": "our DFT code", "energy_above_hull_meV_per_atom": 0, "magnetic_order_without_4f_moments": "none"}, "notes_on_the_results": {"notes": ["Its energy isn't settled. No pair that was calculated stays exchanged: on relaxing, an atom goes back to its own site, or to another site of its element, or a like atom takes the site that it left."]}, "run_times": {"this_property": ["The learned potential PET-OMat, relaxations of a supercell with an antisite pair, 2 runs (60 atoms, 1 defect position): 36 to 80 s each on 16 vCPUs (AMD EPYC).", "Our DFT code, r²SCAN relaxation in a fixed cell, 2 runs (60 atoms, 3×3×3 k-mesh): 2.5 min (26 steps) and 3.2 min (16 steps) on 16 vCPUs (Intel Xeon).", "Our DFT code, r²SCAN single point, 2 runs (3 atoms): 8 s (540 k-points) and 17 s (4,320 k-points) on 4 vCPUs (Intel Xeon).", "Together these used 2.1 vCPU-hours.", "Its runs, timed or not, include those on the perfect crystal."]}}